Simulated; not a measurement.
{"property": "segregation of a dopant, solute or vacancy to a planar fault", "host": "Ti", "host_structure": "hcp", "fault": "I2 stacking fault on (0 0 0 1)", "guest": "Hf on a site of Ti", "series": ["Guests on sites of Ti at the I2 stacking fault on (0 0 0 1) in hcp Ti"], "definition": "A segregation energy is that of the cell with the guest at a site, less that with it at the reference, 10.5 Å from the fault's middle. A negative one means that the fault binds the guest.", "method": "r²SCAN, with plane waves and PAW, in a fixed periodic cell of 120 sites, in which the faults lie 23 Å apart and the guest 10.2 Å from its images. The learned potential PET-MAD, which knows no charge, relaxed 15 starts, with the guest or its neighbours pushed off each site. r²SCAN relaxed every atom, from each ideal site, keeping each start's symmetry. The plane waves faded out smoothly about a cutoff of 360 eV, with Gaussian smearing of 0.2 eV, and energies are taken to zero width. It was relaxed on 3×3×1 k-points, and its energy is on 6×6×2. The DFT code's search for lower electronic states ran on each final structure, on the coarser mesh, and included magnetic ones. PBEsol and RPBE repeated the main sites as single points on r²SCAN's structures, at 330 and 330 eV. The structures were scaled by 0.989 for PBEsol and 1.011 for RPBE, which brings the pure host to that functional's own volume. There is no spin–orbit coupling, and no vibration or temperature. Neighbours are listed out to 3.51 Å, or to 1.22 times the nearest one's distance if that is more.", "known_errors": "No segregation energy has been checked directly. The changes that they imply in an intrinsic fault's energy missed their check against four measured alloys of Cu and Ag, with 5 to 10% of solute: all fell, as measured, but the median error was 75% (8 mJ/m²), and the three of Cu fell too far. Wider or longer cells, or denser k-meshes, moved the energies of ten substitutional solutes in nonmagnetic elemental metals by 0.005 eV (5%) on average, and at most by 0.02. Larger cells weren't tried in compounds. A search with three times the starts and no symmetry changed one of 13 cases drawn at random, none of them an interstitial, by over 0.01 eV. That was Ni in TiN, by 0.06, which can leave its site in several directions. A metal's expansion is an estimate, corrected by the finer mesh's stress and a guessed stiffness, and can differ by 0.05 Å from its relaxed structure's.", "segregation_energy_on_the_site_nearest_the_fault's_middle_eV": {"r2SCAN": -0.042, "PBEsol": -0.045, "RPBE": -0.031}, "agreement": "The methods agree on the sign. They span 0.014, or 36% of their mean size.", "sites": [{"height_ang": -1.17, "segregation_energy_eV": {"r2SCAN": -0.042, "PBEsol": -0.045, "RPBE": -0.031}, "r2SCAN": {"without_the_guest": {"stacking": "cubic", "neighbours_ang": "3 Ti at 2.888, 3 Ti at 2.895, 6 Ti at 2.936"}, "neighbours_ang": "3 Ti at 2.932, 3 Ti at 2.967, 6 Ti at 2.975", "move_off_the_site_ang": 0.04, "segregation_on_the_coarser_mesh_eV": -0.045}}, {"height_ang": -3.51, "segregation_energy_eV": {"r2SCAN": 0.008, "PBEsol": 0.01, "RPBE": 0.01}, "r2SCAN": {"without_the_guest": {"stacking": "hexagonal", "neighbours_ang": "3 Ti at 2.883, 3 Ti at 2.888, 6 Ti at 2.936"}, "neighbours_ang": "3 Ti at 2.930, 3 Ti at 2.947, 6 Ti at 2.970", "move_off_the_site_ang": 0.01, "segregation_on_the_coarser_mesh_eV": 0.007}}, {"height_ang": -5.84, "segregation_energy_eV": {"r2SCAN": -0.006}, "r2SCAN": {"without_the_guest": {"stacking": "hexagonal", "neighbours_ang": "3 Ti at 2.868, 3 Ti at 2.883, 6 Ti at 2.936"}, "neighbours_ang": "3 Ti at 2.921, 3 Ti at 2.933, 6 Ti at 2.973", "move_off_the_site_ang": 0.0, "segregation_on_the_coarser_mesh_eV": -0.006}}, {"height_ang": -8.16, "segregation_energy_eV": {"r2SCAN": 0.003}, "r2SCAN": {"without_the_guest": {"stacking": "hexagonal", "neighbours_ang": "3 Ti at 2.868, 3 Ti at 2.876, 6 Ti at 2.936"}, "neighbours_ang": "3 Ti at 2.922, 3 Ti at 2.926, 6 Ti at 2.973", "move_off_the_site_ang": 0.01, "segregation_on_the_coarser_mesh_eV": 0.001}}, {"height_ang": -10.48, "role": "the reference", "stands_at_eV": 0.0, "r2SCAN": {"without_the_guest": {"stacking": "hexagonal", "neighbours_ang": "3 Ti at 2.871, 3 Ti at 2.876, 6 Ti at 2.936"}, "neighbours_ang": "3 Ti at 2.922, 3 Ti at 2.928, 6 Ti at 2.973", "move_off_the_site_ang": 0.0}}], "change_in_the_fault's_energy_for_each_percent_of_those_sites_mJ_per_m2": {"about": "It's an estimate for dilute guests spread at random, with no segregation. One part sums the energies on the 6 atomic planes of Ti nearest the fault, and is uncertain by about 0.6, from the reference alone. The other is from the fault's own stress, as each per cent changes the lattice by +0.098%, taken as alike along all axes.", "r2SCAN": -0.9, "its_parts": {"from_the_sites": -1.7, "from_the_lattice": 0.8}}, "relaxation_volume_at_the_reference_from_the_cell's_pressure_r2SCAN_ang3": 5.1, "clean_fault_r2SCAN": {"energy_mJ_per_m2": 343, "expansion_along_the_normal_ang": 0.08, "volume_for_each_site_ang3": 17.38}, "perfect_crystal_r2SCAN": {"space_group": "P6_3/mmc (194)", "unstrained_cell_to_which_the_indices_refer": {"a_ang": 2.936, "b_ang": 2.936, "c_ang": 4.639, "alpha": 90.0, "beta": 90.0, "gamma": 120.0}, "bulk_modulus_at_fixed_shape_and_sites_GPa": 117}, "structures_r2SCAN": {"about": "The atoms are those nearest the guest, in Å from it, with z along the fault's normal.", "cell_ang": [[8.808, -5.085, 0.0], [0.0, 10.17, 0.0], [-1.468, -0.848, 23.278]], "at_a_height_of_-1.17_ang": ["Hf 0.000 0.000 0.000", "Ti -1.533 -0.885 -2.338", "Ti 1.532 -0.885 -2.338", "Ti -0.001 1.769 -2.338", "Ti 0.003 -1.711 2.423", "Ti -1.480 0.858 2.423", "Ti 1.483 0.856 2.424", "Ti 1.488 2.575 0.049", "Ti 2.974 0.001 0.049", "Ti -1.486 -2.577 0.049", "Ti 1.485 -2.577 0.049", "Ti -2.975 0.001 0.049", "Ti -1.489 2.575 0.049", "Ti 2.896 1.672 -2.303", "Ti 0.000 -3.345 -2.303", "Ti -2.897 1.672 -2.303", "Ti -2.931 -1.692 2.383", "Ti 2.934 -1.691 2.383", "Ti 0.003 3.387 2.383", "Ti 0.000 0.000 -4.609", "Ti -1.469 -0.848 4.732", "Ti 1.474 -0.849 4.735", "Ti 0.002 1.700 4.735", "Ti 2.913 -3.414 -2.310", "Ti 4.413 -0.816 -2.310", "Ti -1.500 4.230 -2.310", "Ti 1.500 4.230 -2.310", "Ti 4.403 2.542 0.008", "Ti 0.000 -5.084 0.008", "Ti -4.403 2.542 0.008"], "at_the_reference": ["Hf 0.000 0.000 0.000", "Ti -1.504 -0.868 -2.350", "Ti 1.504 -0.868 -2.350", "Ti 0.000 1.737 -2.350", "Ti -1.504 -0.868 2.358", "Ti 1.503 -0.868 2.358", "Ti 0.000 1.736 2.358", "Ti 1.475 2.581 0.000", "Ti 2.973 -0.013 0.000", "Ti -1.498 -2.568 0.000", "Ti 1.498 -2.568 0.000", "Ti -2.973 -0.013 0.000", "Ti -1.475 2.581 0.000", "Ti 2.922 1.687 -2.319", "Ti 0.000 -3.374 -2.318", "Ti -2.922 1.687 -2.318", "Ti 2.922 1.687 2.326", "Ti 0.000 -3.375 2.326", "Ti -2.923 1.687 2.326", "Ti -0.001 -0.001 4.637", "Ti 0.000 0.000 -4.638", "Ti 2.942 -3.401 -2.327", "Ti 4.416 -0.847 -2.327", "Ti -1.474 4.249 -2.327", "Ti 1.474 4.248 -2.327", "Ti 2.942 -3.401 2.334", "Ti -1.475 4.248 2.334", "Ti -4.416 -0.848 2.334", "Ti -2.942 -3.401 2.334", "Ti 4.401 2.541 0.000"]}, "run_times": ["r²SCAN relaxation of the perfect crystal, in the DFT code (2 atoms): 17 s on 8 vCPUs (AMD EPYC).", "r²SCAN relaxation of a fault, with single points of it and of the perfect crystal, in the DFT code (10 atoms): 127 s on 16 vCPUs (AMD EPYC).", "a search of a guest's sites and forms on the learned potential PET-MAD (120 atoms): 33 s on 16 vCPUs (AMD EPYC).", "r²SCAN runs of the wide cell without a guest, in the DFT code, 2 runs (120 atoms): 194 to 233 s each on 16 vCPUs (AMD EPYC, Intel Xeon Platinum 8175M).", "r²SCAN relaxation and single point of a guest at one site, in the DFT code, 5 runs (120 atoms): 871 to 1,058 s each on 32 vCPUs (AMD EPYC, AMD EPYC 9755).", "PBEsol search for the perfect crystal's volume, in the DFT code (2 atoms): 5 s on 8 vCPUs (AMD EPYC).", "PBEsol single points on r²SCAN's structures, in the DFT code, 3 runs (120 atoms): 549 to 651 s each on 16 vCPUs (AMD EPYC 9755, Intel Xeon 6975P-C).", "RPBE search for the perfect crystal's volume, in the DFT code (2 atoms): 7 s on 8 vCPUs (AMD EPYC).", "RPBE single points on r²SCAN's structures, in the DFT code, 3 runs (120 atoms): 540 to 689 s each on 16 vCPUs (AMD EPYC 9755, Intel Xeon 6975P-C)."]}